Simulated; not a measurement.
{"formula": "YTi3Bi4", "space_group": "Fmmm", "property": "optical response and colour of a metal", "method": {"name": "r²SCAN", "program": "dft", "known_error": "In our tests on 21 metals, its reflectance near 633 nm missed the measured one by 4 percentage points in the median, but by 19 to 28 in copper, TiN and AuAl₂, and in an earlier test by 38 in VN."}, "notes": ["The spectrum is that of independent particles, without local fields or spin–orbit coupling. The free electrons' damping isn't calculated, but taken as 0.1 eV. The transitions between bands are smeared by 0.1 eV, and their lifetimes, which would smooth peaks and dips, are left out.", "A reflectance is a flat surface's at normal incidence, and the colour is that of its mirror reflection in daylight. They and ε are means over polarisations. The film is free-standing and has that mean ε, and the sunlight is AM1.5G. The sphere is far smaller than the wavelength, and a value for a range is a mean over photon energy. The dip is the lowest clear local minimum from 390 to 750 nm, and its place is only rough.", "The lowest plasmon is taken as the first energy at which ε₁ rises through zero with an ε₂ under 2, or under 5 if that zero is sharp. The strongest peak of energy loss can lie far higher. Over 8 eV ε₁ often grazes zero, so the plasmon can be many eV wide, and another zero could have counted. Its energy hasn't been tested against measurement."], "structure": {"cell": {"a": 5.872, "b": 10.343, "c": 24.874}, "sites": [["Y", "8i", 0, 0, 0.1955], ["Ti", "8i", 0, 0, 0.4073], ["Ti", "16j", 0.25, 0.25, 0.0961], ["Bi", "8h", 0, 0.3304, 0], ["Bi", "8i", 0, 0, 0.0696], ["Bi", "16m", 0, 0.1583, 0.3106]], "relaxed_in": "r²SCAN", "starting_structure": "a guess, made by putting other elements into another crystal's structure, and relaxing or resizing it with learned potentials"}, "values": {"unscreened_plasma_energy_of_free_electrons_eV": 2.42, "least_unscreened_plasma_energy_over_polarisations_eV": 1.25, "polarisation_of_plasmon_and_onset": "along a", "lowest_plasmon_eV": 16.24, "interband_onset_eV": null, "reflectance_percent": {"450 nm": 48, "550 nm": 52, "633 nm": 55, "650 nm": 55}, "permittivity_at_633_nm": {"ε1": 2.5, "ε2": 23}, "dip_in_reflectance": {"wavelength_nm": 400, "reflectance_percent": 47}, "interband_ε2": {"0.5 eV": 32, "0.75 eV": 28, "1 eV": 35, "1.25 eV": 36, "1.5 eV": 31, "2 eV": 23, "3 eV": 16, "5 eV": 10}, "colour_CIELAB": {"L*": 77, "a*": 2, "b*": 4, "C*": 4}, "sunlight_absorbed_by_an_opaque_piece_percent": 45, "daylight_through_a_10_nm_film_percent": 23, "width_of_hyperbolic_range_eV": 0.0, "absorption_of_a_small_sphere_in_water_um2_per_um3": {"400 to 700 nm": 13, "700 to 1350 nm": 3.8}, "mean_interband_ε2_from_800_to_2500_nm": 32}, "ground_state": {"method": "r²SCAN", "program": "dft", "energy_above_hull_meV_per_atom": 0, "magnetic_order": "none"}, "notes_on_the_results": {"notes": ["The free electrons' plasma energy is 2.42 eV (3.1 along a, 2.5 along b and 1.3 along c). The plasmon is given for light polarised along a, where the crystal conducts best. That polarisation's ε₁ first rises through zero at 0.54 eV, but with an ε₂ of 37 that is too damped to count as a plasmon. The lowest zero that is sharp, or has little loss, is the plasmon at 16.24 eV.", "Up to 8 eV, the mean ε₂ of the transitions between bands has a local peak of 36 at 1.2 eV. For light polarised along a, the ε₂ of the transitions between bands is already over 1 at 0.3 eV, the lowest energy that is looked at, so no onset is given. A clear window, in which it stays under 1 just above the plasmon, is looked for only where the plasmon lies under 5 eV.", "At 633 nm, by axis, ε is 2.4 + 22i along a, −0.54 + 23i along b and 5.6 + 24i along c. Depending on the polarisation, it reflects 54% along a, 56% along b and 54% along c, a contrast of 3 points by the unrounded values.", "The absorption of a small sphere of it in water has no strong, clear peak between 0.5 and 5 eV, but rises to 52 μm² per μm³ by 5 eV. The sphere's plasmon needs ε₁ near −3.5 and a small ε₂.", "From 1.56 eV to 2.42 eV, ε₁ is negative for one polarisation and positive for another, and that is the widest of several such stretches. But to count as hyperbolic it has to be larger in size than ε₂ in both, and no such range is 0.05 eV wide. Within that stretch it comes nearest at 1.68 eV, where ε is 2.0 + 23i along a, −2.4 + 29i along b and 11 + 29i along c."]}, "run_times": {"this_property": ["r²SCAN single point with independent-particle optics (16 atoms, 243 k-points, 255 bands, k·p interpolation between the k-points): 91 s on 16 vCPUs (AMD EPYC)."]}}